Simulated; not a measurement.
{"formula": "Rb2NaFeO3", "space_group": "Cmme", "property": "orbital make-up of the electronic states", "method": {"name": "r²SCAN+U (U = 2.5 eV on Fe), with Löwdin's projections of the states", "program": "our DFT code", "known_error": "In our tests on eleven compounds of Cr to Ni, VASP's U, which acts on other orbitals than our DFT code's, gave the d states 1 to 9 points more of the valence edge, in one made the lowest empty state another band's, and moved the d states' centre up by up to 0.4 eV and the anion's p down by up to 0.6 in the five where those were compared, while another choice of orbitals often changes a share by 10 to 60% of itself."}, "notes": ["Our DFT code projects the states on free atoms' orbitals, made orthogonal by Löwdin's method, and our own script averages over energy, so counts and shares are approximate.", "A shell's centre is the mean energy of the middle 80% of its filled states, over all its element's atoms, and its marks are the means around their 10% and 90% points. Its count includes its share of the bonds, so a formally empty shell has one too.", "What a shell has below the lowest energy that is counted, as in the 2s bands of N, O and F, is left out, so its count can be short.", "Energies are from the valence-band top, and states are counted down to −12 eV, or −17 for Rb 4p. A shell may have gaps between its marks, so its centre is a mean and needn't be a level. Weight in a distant band can pull a mark far out, and the centre too.", "The U lowers the filled states of the shell that it acts on and raises the empty ones, so these figures depend on its size.", "The shares of the highest filled and the lowest empty state are means over any states that are degenerate with them. Those within 0.3 eV can differ, since a flatter band nearby can outweigh that state.", "The rest of the states lies in shells that aren't named, such as most elements' outer s, or in no orbital, as between the atoms. At the lowest empty state it is so large that the named shells are a poor description. Most metals' empty p shells aren't projected on, so their neighbours' counts and shares take in part of that weight.", "These states are calculated without spin–orbit coupling, which would split Rb 4p.", "The remaining notes are on the crystal's structure and ground state.", "In our tests on oxides, the gap in r²SCAN with a U missed measured ones by 0.5 eV on average, and was about as often too wide as too narrow.", "r²SCAN+U can choose the wrong magnetic order, or give one to a crystal that really has none."], "structure": {"cell": {"a": 6.255, "b": 11.303, "c": 6.879}, "sites": [["Rb", "4a", 0.25, 0, 0], ["Rb", "4g", 0, 0.25, 0.3449], ["Na", "4b", 0.25, 0, 0.5], ["Fe", "4g", 0, 0.25, 0.8364], ["O", "4e", 0.25, 0.25, 0], ["O", "8m", 0, 0.1107, 0.6879]], "relaxed_in": "r²SCAN+U (U = 2.5 eV on Fe)", "starting_structure": "a calculated one from the Open Quantum Materials Database"}, "values": {"filled_shells": {"Rb 4p": {"electrons_per_atom": 5.9, "centre_eV": -10.3, "lower_mark_eV": -10.8, "upper_mark_eV": -9.9}, "Fe 3d": {"electrons_per_atom": 5.8, "centre_eV": -4.59, "lower_mark_eV": -5.8, "upper_mark_eV": -0.9}, "O 2p": {"electrons_per_atom": 5.3, "centre_eV": -1.53, "lower_mark_eV": -3.9, "upper_mark_eV": -0.4}}, "shares_within_0.3_eV_of_the_valence_band_top_percent": {"O 2p": 79, "Fe 3d": 16, "the rest": 5}, "shares_within_0.3_eV_of_the_conduction_band_bottom_percent": {"Fe 3d": 78, "O 2p": 11, "the rest": 10}, "shares_of_the_highest_filled_state_percent": {"O 2p": 82, "Fe 3d": 15, "the rest": 3}, "shares_of_the_lowest_empty_state_percent": {"O 2p": 1, "the rest": 99}}, "ground_state": {"method": "r²SCAN+U", "program": "our DFT code", "energy_above_hull_meV_per_atom": 0, "magnetic_order": "antiferromagnetic"}, "notes_on_the_results": {"notes": ["The highest energy at which Rb 4p holds most of the states is −9.30 eV, and the next band begins 3.35 eV above that."]}, "run_times": {"this_property": ["Our DFT code, r²SCAN+U single point with density of states (28 atoms, 5×5×5 k-mesh, 10×10×10 k-mesh for the density of states, spin-polarised): 5.0 min on 16 vCPUs (Intel Xeon)."]}}